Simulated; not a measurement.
{"formula": "CrN", "space_group": "I4_1md", "property": "phonon-limited electrical resistivity", "method": {"name": "An attempt at harmonic phonons and their coupling to the electrons by linear response in r²SCAN, without spin–orbit coupling, and then at the Boltzmann equation, whose result our own script scales to the converged plasma energy", "program": "dft", "known_error": "In our tests it gave 0.35 to 1.6 times the measured resistivities of 37 compounds, and typically 0.85 times."}, "notes": ["Spin fluctuations are left out, and if they are strong here they would add to the resistivity.", "The remaining notes are on the crystal's structure and ground state.", "r²SCAN can give a metal moments that are too large, or that the real one lacks, and can choose the wrong order."], "caution": "Some of these results are doubtful; see the notes after them.", "structure": {"cell": {"a": 2.665, "c": 9.294}, "sites": [["Cr", "4a", 0, 0, 0], ["N", "4a", 0, 0, 0.4164]], "relaxed_in": "r²SCAN", "starting_structure": "a calculated one from the Alexandria database"}, "values": {"resistivity_300K_microohm_cm": null}, "ground_state": {"method": "r²SCAN", "program": "dft", "energy_above_hull_meV_per_atom": 360, "magnetic_order": "antiferromagnetic"}, "notes_on_the_results": {"notes": ["No value is given. The ground state has moments, which a run in PBEsol didn't keep, and this calculation is of the crystal without them.", "The run for the linear response has 2.9 times as many states at the Fermi level as the ground state's, so its coupling could be that of another state. Relaxed again, its volume is 4.0% smaller. The run's numbers follow all the same. They may be far off.", "The DFT code relaxed the crystal again in r²SCAN, where its volume is 4.0% smaller. Linear response gave its harmonic phonons and their coupling to the electrons, on a mesh that stands for a supercell 13 Å wide. The electrons' smearing of 0.4 eV, with which the phonons were calculated, can hide a weak charge-density wave. For the sums over the Fermi surface, the phonons and their coupling were interpolated onto a much denser mesh.", "By the Boltzmann equation, phonons give a perfect crystal 22.7 μΩ cm at 300 K, as the inverse of its mean conductivity. It is 20.4 in the plane of a and b, and 29.0 along c.", "Carriers, in r²SCAN: a plasma energy of 4.34 eV, 0.67 states per eV per atom at the Fermi level, and a root mean square speed of 0.29 × 10⁶ m/s. The plasma energy is a root mean square over directions. It is 4.59 in the plane of a and b, and 3.80 along c.", "Scattering: λ = 0.48, and λ_tr = 0.52 with each collision counted by how much it turns the current. Half of λ_tr comes from phonons under 42.6 meV. The lifetime, by Drude's formula, is 11.5 fs.", "In μΩ cm, the resistivity is 1207 λ_tr over the square of the plasma energy in eV, times 0.75 for how fully 300 K excites the phonons, and times 0.90 for the rest: the current favours the states that scatter least, and the bands change within kT of the Fermi level. With only the temperature and the phonons' excitation changed, as in Ziman's formula, it rises by 0.505% per K at 300 K, and falls to 0.70 μΩ cm at 77 K, where that formula errs high. Half of the resistivity at 77 K comes from phonons under 33.5 meV.", "The mean free path, weighted by the current, is 4.19 nm. A square wire 8 nm wide along a, the best of three directions at right angles, would have 30.1 μΩ cm, if its walls scatter every electron diffusely. Wires in other directions may differ: in our two tests on cubic metals, they gave up to 7% more in NiAl, and about twice as much in ReO₃.", "By Drude's formula, the resistivity is scaled from the plasma energy on the Fermi surface's mesh to the converged one. The mean free path isn't scaled, and its change with the mesh isn't given. With an eighth of the points on the mesh for the Fermi surface, the resistivity comes out within 1%, and the wire's differs by under 1%. The full mesh's density of states is within 3% of the converged one. The phonons' own mesh wasn't refined. The phonons were calculated directly at none of the wavevectors that would double the primitive cell, so an instability there could be missed.", "The remaining notes are on the crystal's structure and ground state.", "The crystal lies 360 meV per atom above another structure of this formula, a measured one (COD 9016422) in space group Fm-3m.", "In its magnetic order, a distortion strains the crystal by up to 1.1% and shifts atoms by up to 0.04 Å, which is averaged out in the structure that is given."]}, "run_times": {"this_property": ["r²SCAN single point (4 atoms, 288 k-points): 3 s on 4 vCPUs (Intel Xeon).", "r²SCAN relaxation (4 atoms, 1,125 k-points, 7 steps): 7 s on 4 vCPUs (Intel Xeon).", "r²SCAN relaxation (4 atoms, 6,561 k-points, 5 steps): 6 s on 16 vCPUs (AMD EPYC).", "r²SCAN DFPT electron–phonon coupling with its ground state, Boltzmann resistivity and Eliashberg equations (4 atoms, 2,025 k-points, 75-point q-mesh, 38,400-point fine k- and q-mesh): 30 min on 60 vCPUs (AMD EPYC).", "Together these used 30 vCPU-hours."]}}